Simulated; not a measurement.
{"formula": "Y2RhSi3", "space_group": "P6/mmm", "property": "relaxed structure and formation energy", "method": {"name": "r²SCAN", "program": "dft", "known_error": "On alloys and other crystals with few anions or none in our tests, it missed measured formation enthalpies by 0.05 eV per atom and volumes by 1.5% on average. Its competing phases and elements may have used any of our builds. Put on one zero, their energies agreed within 0.13 meV per atom in nine of ten, but about one magnetic run in fifty ended in another state."}, "notes": ["A learned potential took the relaxation's first steps, and DFT finished it. No distortion of lower symmetry was looked for, except any that an order of spins or orbitals brings, so the crystal may be unstable against one.", "The hull is built from a list of measured and predicted phases of these elements, in the same method. Most of those were relaxed by a learned potential and then loosely by DFT, which in a few left the potential's cell as it was.", "In our tests the cohesive energies of 22 transition metals missed by 0.4 eV per atom on average, and a compound carries its elements' errors in proportion.", "The states at the Fermi level are averaged over about 0.1 eV.", "A label such as Y1 counts that element's sites, in the structure's order.", "The formation energy is relative to hcp Y (ferromagnetic in r²SCAN, unlike the real metal; the moments lower that metal by about 40 meV per Y atom), fcc Rh and diamond Si."], "values": {"formation_energy_eV_per_atom": -0.997, "energy_above_hull_meV_per_atom": 0, "cohesive_energy_eV_per_atom": 5.61, "band_gap_eV": 0.0, "states_at_fermi_level_per_eV_per_atom": 0.41, "unenhanced_sommerfeld_coefficient_mJ_per_K2_per_mol_of_atoms": 0.98, "density_g_per_cm3": 5.27, "volume_Å3_per_atom": 19.18, "magnetic_order": "none", "dimensions_of_bonding": 3, "is_polar": false, "nearest_neighbours_Å": {"Rh–Si": 2.34, "Y–Si": 3.09}, "neighbours": {"Y1": "12 Si at 3.09 Å", "Y2": "8 Si at 3.09 Å and 4 Rh at 3.09 Å", "Rh": "3 Si at 2.34 Å and 6 Y at 3.09 Å", "Si": "1 Rh at 2.34 Å, 2 Si at 2.35 Å and 6 Y at 3.09 Å"}, "lowest_mixture_of_other_formulas": [{"formula": "Y2Rh3Si5", "space_group": "C2/c", "share_of_atoms": 0.556, "formation_energy_eV_per_atom": -1.026, "structure_is_from": "the Materials Project"}, {"formula": "YSi", "space_group": "Cmcm", "share_of_atoms": 0.444, "formation_energy_eV_per_atom": -0.9, "structure_is_from": "the Materials Project"}], "energy_above_that_mixture_meV_per_atom": -27}, "structure": {"cell": {"a": 8.129, "c": 4.022}, "sites": [["Y", "1a", 0, 0, 0], ["Y", "3f", 0.5, 0, 0], ["Rh", "2d", "1/3", "2/3", 0.5], ["Si", "6m", 0.1671, 0.3342, 0.5]], "relaxed_in": "r²SCAN", "before_relaxation": {"source": "a guess, made by putting other elements into another crystal's structure, and relaxing or resizing it with learned potentials", "space_group": "P6/mmm", "cell": {"a": 8.129, "c": 4.006}, "sites": [["Y", "1a", 0, 0, 0], ["Y", "3f", 0.5, 0, 0], ["Rh", "2d", "1/3", "2/3", 0.5], ["Si", "6m", 0.1666, 0.3332, 0.5]]}}, "notes_on_the_results": {"notes": ["Another structure of this formula, one from the Materials Project in space group P6_3/mmc, lies 5 meV per atom below the crystal, which counts as a tie, and has nearly the same volume.", "The relaxed crystal is itself among the listed phases, one built by analogy.", "No lower state came from starting with parallel spins."]}, "run_times": {"relaxation_and_ground_state": ["The learned potential PET-MAD, first guess at the structure, which DFT may not use (12 atoms): 15 s on 4 vCPUs (AMD EPYC).", "r²SCAN single point, 5 runs (12 atoms): from 9 s (225 k-points, light settings) to 16 s (225 k-points, spin-polarised, light settings) on 4 vCPUs (AMD EPYC), summing to 71 s.", "r²SCAN relaxation (12 atoms, 250 k-points, 5 steps): 9 s on 16 vCPUs (AMD EPYC).", "r²SCAN single point with band energies (12 atoms, 250 k-points, bands at 98 k-points): 11 s on 16 vCPUs (AMD EPYC).", "Together these used 11 vCPU-minutes."]}}